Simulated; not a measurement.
{"formula": "Ba2BN2F", "space_group": "Pnma", "property": "point defect", "of": {"defect": "F on N's site", "site": ["N", "4c", 0.3111, 0.25, 0.7397]}, "method": {"name": "DD-RSH-CAM supercell at one k-point, with the atoms held where r²SCAN left them after a search in PBEsol, and corrected for its size", "program": "VASP 6.6.1, with our DFT code for the band gap and the permittivities, and pydefect 0.10.1 for the correction"}, "notes": ["Each charge's spin was chosen at a k-point that splits degenerate levels, and in PBEsol unless another came close there, so a higher one may be the true one. Only the nearest neighbours are listed, so longer bonds may be left out.", "In our tests on seven alkali halides, DD-RSH-CAM's gap was within 0.45 eV of the measured one in five, and 0.8 and 1.3 eV too wide in the two fluorides. So this gap may be too wide, and levels may lie nearer one edge or both than is given.", "The remaining notes are on the crystal's structure and ground state.", "The gap in r²SCAN is typically 20 to 30% too narrow, by our tests."], "caution": "Some of these results are doubtful; see the notes after them.", "structure": {"cell": {"a": 10.607, "b": 4.192, "c": 10.536}, "sites": [["Ba", "4c", 0.0287, 0.25, 0.1654], ["Ba", "4c", 0.1777, 0.25, 0.5144], ["B", "4c", 0.2226, 0.25, 0.8299], ["N", "4c", 0.1422, 0.25, 0.9293], ["N", "4c", 0.3111, 0.25, 0.7397], ["F", "4c", 0.4495, 0.25, 0.0949]], "relaxed_in": "r²SCAN", "starting_structure": "a guess, made by putting other elements into another crystal's structure, and relaxing or resizing it with learned potentials"}, "values": {"host_band_gap_eV": 4.84, "stable_charges": [2, 0, -1, -2], "transition_levels": [{"charges": "+2/0", "above_valence_band_eV": 1.71, "below_conduction_band_eV": 3.13}, {"charges": "0/-1", "above_valence_band_eV": 4.18, "below_conduction_band_eV": 0.66}, {"charges": "-1/-2", "above_valence_band_eV": 4.52, "below_conduction_band_eV": 0.32}]}, "ground_state": {"method": "r²SCAN", "program": "our DFT code", "energy_above_hull_meV_per_atom": 0, "magnetic_order": "none"}, "notes_on_the_results": {"notes": ["Charges from +2 to −4 were calculated, in a supercell of 72 atoms whose images lie 10.5 Å apart. There, at one mean-value k-point, away from Γ, VASP relaxed 26 defect structures with PBEsol, and then, with r²SCAN, the best at each charge that the defect held. A relaxation stops, often at its first step in the second functional, once it is predicted to gain under 4 meV more in the first or 8 meV in the second, and that gain is counted. One that runs out of steps may have up to 50 meV left. The size correction (after Kumagai and Oba) uses a static permittivity of 12.8 to 13.0 by axis. Of two sites it is on the one that is lowest at a charge of +2, by 0.46 eV in PBEsol. Its other charges were started only there, and on another site its levels may differ.", "VASP then ran DD-RSH-CAM on seven of the defect's structures and on the perfect cell, with the atoms held. Those are the states that were stable in r²SCAN or might become so, and the hybrid hasn't tested any other charge. The valence-band top is the perfect cell's highest level, moved by r²SCAN's step from its k-point to the true top, and the gap of 4.8 eV is DD-RSH-CAM's by our DFT code. DD-RSH-CAM's share of exact exchange falls from 100% at short range to 28% at long range, which is the inverse of the crystal's electronic permittivity, and is half way between at 0.4 Å.", "As the Fermi level rises through the gap, the defect's charge goes from +2 to 0, then −1, then −2. (+2/0) lies 1.71 eV above the valence-band top and 3.13 eV below the conduction-band bottom. It takes more than one electron at once (negative U), and there the charge +1 lies 0.30 eV higher. (0/−1) lies 4.18 eV above the valence-band top and 0.66 eV below the conduction-band bottom. (−1/−2) lies 4.52 eV above the valence-band top and 0.32 eV below the conduction-band bottom.", "Counting from the valence-band top, the study from r²SCAN's energies, in HSE06's gap of 3.7 eV, has (+2/0) at 0.85 eV; (0/−1) at 3.30 eV; (−1/−2) at 3.64 eV. That puts (+2/0) 2.84 eV, (0/−1) 0.39 eV and (−1/−2) 0.05 eV below HSE06's conduction-band bottom.", "At a charge of +2, it has 1 B at 1.33 Å, where N had 1 B at 1.34 Å, and lies 0.3 Å off the site. At a charge of 0, it has 5 Ba at 2.64 to 3.20 Å, 3 F at 2.68 to 2.95 Å and 1 B at 2.89 Å, where N had 1 B at 1.34 Å and 2 Ba at 2.81 Å, and lies 1.8 Å off the site. At a charge of −1, with one unpaired electron and 70% of the atoms' spin on one B, one N and six Ba, it has 3 Ba at 2.61 to 2.70 Å, 3 F at 2.67 to 2.96 Å and 1 B at 2.94 Å, where N had 1 B at 1.34 Å and 2 Ba at 2.81 Å, and lies 1.8 Å off the site. At a charge of −2, with two unpaired electrons and 71% of the atoms' spin on six Ba, one B and one N, it has 5 Ba at 2.62 to 3.19 Å, 3 F at 2.63 to 2.92 Å and 2 B at 3.08 to 3.16 Å, where N had 1 B at 1.34 Å and 2 Ba at 2.81 Å, and lies 1.9 Å off the site.", "At a charge of +2, DD-RSH-CAM leaves a force of 1.0 eV/Å, net of any in the perfect cell, on an atom, so that state might gain up to some tenths of an eV by relaxing."], "on_the_method": {"known_error": "This sort of defect wasn't checked systematically, but donors' levels deeper than 0.1 eV were 0.4 eV from measured ones on average, and anion vacancies' 0.2 eV."}}, "run_times": {"this_property": ["Our DFT code, r²SCAN DFPT permittivity and Born charges with their ground state (24 atoms, 32 k-points, further k-points of its own for the field's response): 25 s on 16 vCPUs (AMD EPYC).", "Our DFT code, RPA@r²SCAN dielectric matrix at one q-point with its ground state (24 atoms, 2 k-points, 1,954 empty bands, 150 eV screening cutoff): 1.8 min on 16 vCPUs (Intel Xeon).", "Our DFT code, DD-RSH-CAM single point (24 atoms, 32 k-points): 2.0 min on 32 vCPUs (Intel Xeon).", "Our DFT code, DD-RSH-CAM's screened stand-in single point with band energies (24 atoms, 32 k-points, bands at 1 k-point): 3.0 min on 32 vCPUs (Intel Xeon).", "Our DFT code, r²SCAN single point (24 atoms, 24 k-points): 17 s on 4 vCPUs (AMD EPYC).", "Our DFT code, HSE06 single point with band energies (24 atoms, 32 k-points, bands at 1 k-point): 1.7 min on 32 vCPUs (AMD EPYC).", "Our DFT code, r²SCAN single point with band energies (24 atoms, 63 k-points, bands at 4 k-points): 26 s on 4 vCPUs (AMD EPYC).", "Our DFT code, r²SCAN DFPT Γ-point phonons, permittivity and Born charges with their ground state (24 atoms, 32 k-points, further k-points of its own for the field's response): 66 s on 16 vCPUs (AMD EPYC).", "pydefect, finite-size charge corrections, 34 runs: 1 to 3 s each on 4 vCPUs (AMD EPYC), summing to 68 s.", "Its runs, timed or not, include those on the perfect crystal, and the semilocal search for the defect's structures."]}}